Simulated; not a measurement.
{"formula": "C12H12Ag2CoN8", "space_group": "P-42_1c", "property": "phonon spectrum", "method": {"name": "harmonic phonons by finite displacements in r²SCAN+rVV10", "program": "The DFT code for the forces and phonopy 4.13 for the interpolation, with our own scripts for the force constants and sums", "known_error": "In our tests of r²SCAN on magnetic insulators, mostly with a U, the highest optical frequency at Γ, without any longitudinal shift, was typically 1% from the measured one and at worst 35% (17 crystals), and the entropy, which lacks the spins' part, up to 22% too low (4)."}, "notes": ["The force constants are from frozen waves at 6 distinct wavevectors, on a superlattice that is at least 11 Å across.", "The LO–TO splitting is from Born charges and ε∞ found by perturbation theory with PBEsol+U, on the crystal as relaxed in PBEsol+U, with a U of 3.32 eV on Co, so the longitudinal modes and the highest frequency are less sure than the rest.", "The sums over the modes are given whether or not the crystal survives to each temperature, and leave out anharmonicity, thermal expansion and the spins' part.", "An instability between the calculated wavevectors could be missed, as could a weak one to a uniform strain.", "The Debye temperature is that of a Debye spectrum with the same mean frequency, and can lie far from the usual one, which rests on the sound waves.", "The dispersion's lines are in the reciprocal axes of the conventional cell, and run from Γ up to the wave that doubles the primitive cell. A point with * is interpolated, which is least sure for the lowest branches, and can make a real mode imaginary. At ζ = 0 the longitudinal modes have their shift for that direction. Only the lowest and the highest modes are listed, and … stands for the rest.", "The remaining notes are on the crystal's structure and ground state.", "Without a U, the gap in r²SCAN+rVV10 of a compound with moments on an open d shell can be several times too narrow.", "r²SCAN+rVV10 can choose the wrong magnetic order, or give one to a crystal that really has none."], "caution": "The crystal's structure or ground state is in some doubt; see the notes after the results.", "structure": {"cell": {"a": 11.271, "c": 5.965}, "sites": [["Ag", "4d", 0, 0.5, 0.1468], ["Co", "2a", 0, 0, 0], ["C", "8e", 0.0159, 0.2444, 0.8136], ["C", "8e", 0.1267, 0.8536, 0.6567], ["C", "8e", 0.1225, 0.7427, 0.5628], ["N", "8e", -0.0388, 0.1389, 0.8157], ["N", "8e", 0.0315, 0.6809, 0.6631], ["H", "8e", 0.0722, 0.1841, 0.3792], ["H", "8e", 0.0908, 0.2661, 0.919], ["H", "8e", 0.1766, 0.7042, 0.4327]], "relaxed_in": "r²SCAN+rVV10", "starting_structure": "a measured one from the Crystallography Open Database"}, "values": {"has_imaginary_modes": false, "highest_frequency_cm-1": 3262, "optical_frequencies_at_gamma_cm-1": [38, 38, 47, 47, 52, 57, 57, 70, 79, 89, 89, 89, 89, 96, 100, 102, 103, 103, 106, 109, 109, 126, 138, 144, 146, 146, 151, 151, 161, 161, 162, 167, 175, 176, 179, 179, 181, 181, 186, 195, 196, 206, 212, 220, 220, 224, 228, 228, 232, 253, 254, 273, 273, 277, 277, 280, 290, 324, 329, 358, 358, 359, 359, 656, 656, 657, 659, 661, 661, 662, 662, 676, 676, 677, 678, 680, 680, 681, 681, 772, 772, 772, 774, 777, 783, 783, 791, 812, 812, 812, 815, 817, 821, 821, 826, 856, 857, 857, 859, 863, 865, 865, 867, 966, 966, 966, 967, 968, 968, 970, 970, 985, 985, 986, 986, 987, 990, 990, 991, 1097, 1100, 1100, 1103, 1105, 1106, 1106, 1117, 1117, 1117, 1119, 1122, 1125, 1125, 1125, 1127, 1195, 1195, 1197, 1198, 1198, 1198, 1199, 1199, 1250, 1250, 1252, 1252, 1253, 1253, 1255, 1258, 1298, 1299, 1299, 1299, 1300, 1300, 1300, 1302, 1331, 1331, 1332, 1332, 1333, 1333, 1335, 1336, 1489, 1489, 1491, 1493, 1493, 1493, 1497, 1497, 1505, 1505, 1507, 1507, 1508, 1509, 1509, 1510, 3218, 3218, 3218, 3218, 3218, 3218, 3218, 3219, 3234, 3234, 3234, 3234, 3235, 3235, 3235, 3235, 3261, 3261, 3261, 3261, 3261, 3262, 3262, 3262], "frequencies_at_zone_boundary_cm-1": {"X": [25, 25, 30, 30, 41, 41, 50, 50, 62, 62, 81, 81, 89, 89, 92, 92, 101, 101, 104, 104, 106, 106, 118, 118, 129, 129, 138, 138, 146, 146, 149, 149, 162, 162, 165, 165, 174, 174, 183, 183, 193, 193, 200, 200, 213, 213, 217, 217, 221, 221, 229, 229, 246, 246, 257, 257, 275, 275, 308, 308, 341, 341, 347, 347, 358, 358, 657, 657, 657, 657, 661, 661, 662, 662, 677, 677, 679, 679, 680, 680, 681, 681, 772, 772, 773, 773, 780, 780, 786, 786, 812, 812, 816, 816, 818, 818, 824, 824, 856, 856, 858, 858, 864, 864, 867, 867, 966, 966, 967, 967, 968, 968, 970, 970, 985, 985, 986, 986, 989, 989, 991, 991, 1098, 1098, 1102, 1102, 1106, 1106, 1112, 1112, 1119, 1119, 1120, 1120, 1125, 1125, 1126, 1126, 1196, 1196, 1196, 1196, 1198, 1198, 1199, 1199, 1251, 1251, 1253, 1253, 1253, 1253, 1256, 1256, 1298, 1298, 1299, 1299, 1300, 1300, 1301, 1301, 1331, 1331, 1333, 1333, 1333, 1333, 1336, 1336, 1490, 1490, 1491, 1491, 1495, 1495, 1497, 1497, 1506, 1506, 1507, 1507, 1509, 1509, 1510, 1510, 3218, 3218, 3218, 3218, 3219, 3219, 3219, 3219, 3234, 3234, 3235, 3235, 3235, 3235, 3235, 3235, 3261, 3261, 3261, 3261, 3261, 3261, 3262, 3262], "M": [29, 29, 36, 36, 45, 45, 54, 54, 72, 72, 80, 80, 88, 88, 90, 90, 102, 102, 109, 109, 112, 112, 119, 119, 134, 134, 135, 135, 135, 135, 153, 153, 154, 154, 164, 164, 172, 172, 184, 184, 197, 197, 201, 201, 210, 210, 214, 214, 225, 225, 230, 230, 241, 241, 246, 246, 271, 271, 336, 336, 337, 337, 345, 345, 351, 351, 656, 656, 658, 658, 660, 660, 662, 662, 678, 678, 679, 679, 680, 680, 680, 680, 772, 772, 773, 773, 782, 782, 784, 784, 814, 814, 816, 816, 821, 821, 822, 822, 857, 857, 857, 857, 865, 865, 865, 865, 967, 967, 967, 967, 968, 968, 969, 969, 985, 985, 986, 986, 988, 988, 991, 991, 1099, 1099, 1099, 1099, 1109, 1109, 1112, 1112, 1118, 1118, 1120, 1120, 1124, 1124, 1126, 1126, 1196, 1196, 1197, 1197, 1197, 1197, 1199, 1199, 1251, 1251, 1252, 1252, 1254, 1254, 1256, 1256, 1298, 1298, 1299, 1299, 1300, 1300, 1302, 1302, 1331, 1331, 1333, 1333, 1333, 1333, 1336, 1336, 1491, 1491, 1492, 1492, 1493, 1493, 1498, 1498, 1506, 1506, 1506, 1506, 1509, 1509, 1510, 1510, 3218, 3218, 3218, 3218, 3219, 3219, 3219, 3219, 3235, 3235, 3235, 3235, 3235, 3235, 3235, 3235, 3261, 3261, 3261, 3261, 3262, 3262, 3262, 3262], "A": [37, 37, 48, 48, 60, 60, 62, 62, 62, 62, 78, 78, 87, 87, 89, 89, 89, 89, 105, 105, 124, 124, 124, 124, 131, 131, 148, 148, 149, 149, 149, 149, 156, 156, 156, 156, 156, 156, 179, 179, 201, 201, 206, 206, 212, 212, 212, 212, 221, 221, 228, 228, 242, 242, 242, 242, 278, 278, 335, 335, 339, 339, 339, 339, 352, 352, 658, 658, 658, 658, 659, 659, 661, 661, 678, 678, 680, 680, 680, 680, 681, 681, 778, 778, 778, 778, 778, 778, 778, 778, 817, 817, 818, 818, 818, 818, 819, 819, 860, 860, 862, 862, 862, 862, 863, 863, 966, 966, 966, 966, 968, 968, 969, 969, 987, 987, 987, 987, 988, 988, 990, 990, 1104, 1104, 1104, 1104, 1104, 1104, 1108, 1108, 1118, 1118, 1121, 1121, 1121, 1121, 1127, 1127, 1196, 1196, 1196, 1196, 1197, 1197, 1200, 1200, 1252, 1252, 1252, 1252, 1252, 1252, 1254, 1254, 1299, 1299, 1300, 1300, 1300, 1300, 1301, 1301, 1331, 1331, 1333, 1333, 1333, 1333, 1335, 1335, 1491, 1491, 1491, 1491, 1491, 1491, 1497, 1497, 1508, 1508, 1508, 1508, 1508, 1508, 1509, 1509, 3218, 3218, 3218, 3218, 3218, 3218, 3218, 3218, 3235, 3235, 3235, 3235, 3235, 3235, 3235, 3235, 3262, 3262, 3262, 3262, 3262, 3262, 3262, 3262], "Z": [40, 40, 42, 42, 50, 50, 51, 51, 64, 64, 80, 80, 83, 83, 83, 83, 93, 93, 96, 96, 111, 111, 121, 121, 124, 124, 137, 137, 153, 153, 156, 156, 162, 162, 163, 163, 173, 173, 181, 181, 188, 188, 194, 194, 215, 215, 222, 222, 226, 226, 232, 232, 255, 255, 271, 271, 274, 274, 284, 284, 329, 329, 358, 358, 359, 359, 658, 658, 659, 659, 659, 659, 661, 661, 677, 677, 678, 678, 680, 680, 683, 683, 774, 774, 776, 776, 782, 782, 782, 782, 813, 813, 814, 814, 821, 821, 824, 824, 860, 860, 861, 861, 862, 862, 864, 864, 966, 966, 966, 966, 968, 968, 969, 969, 986, 986, 988, 988, 988, 988, 989, 989, 1103, 1103, 1104, 1104, 1105, 1105, 1107, 1107, 1118, 1118, 1118, 1118, 1123, 1123, 1129, 1129, 1195, 1195, 1198, 1198, 1198, 1198, 1199, 1199, 1252, 1252, 1252, 1252, 1253, 1253, 1254, 1254, 1299, 1299, 1300, 1300, 1300, 1300, 1301, 1301, 1331, 1331, 1333, 1333, 1333, 1333, 1335, 1335, 1490, 1490, 1491, 1491, 1492, 1492, 1496, 1496, 1507, 1507, 1508, 1508, 1508, 1508, 1509, 1509, 3218, 3218, 3218, 3218, 3218, 3218, 3218, 3218, 3234, 3234, 3235, 3235, 3235, 3235, 3235, 3235, 3261, 3261, 3261, 3261, 3262, 3262, 3262, 3262], "R": [42, 42, 44, 44, 49, 49, 57, 57, 65, 65, 78, 78, 81, 81, 90, 90, 98, 98, 100, 100, 115, 115, 118, 118, 126, 126, 145, 145, 145, 145, 153, 153, 156, 156, 168, 168, 170, 170, 182, 182, 186, 186, 205, 205, 209, 209, 221, 221, 224, 224, 228, 228, 245, 245, 260, 260, 272, 272, 308, 308, 339, 339, 347, 347, 358, 358, 658, 658, 659, 659, 659, 659, 661, 661, 677, 677, 679, 679, 680, 680, 682, 682, 775, 775, 778, 778, 778, 778, 782, 782, 813, 813, 817, 817, 819, 819, 822, 822, 860, 860, 862, 862, 862, 862, 863, 863, 966, 966, 967, 967, 968, 968, 969, 969, 986, 986, 987, 987, 989, 989, 989, 989, 1103, 1103, 1104, 1104, 1105, 1105, 1107, 1107, 1118, 1118, 1120, 1120, 1122, 1122, 1128, 1128, 1196, 1196, 1196, 1196, 1198, 1198, 1199, 1199, 1252, 1252, 1252, 1252, 1253, 1253, 1254, 1254, 1299, 1299, 1300, 1300, 1300, 1300, 1301, 1301, 1331, 1331, 1333, 1333, 1333, 1333, 1335, 1335, 1490, 1490, 1491, 1491, 1491, 1491, 1496, 1496, 1507, 1507, 1508, 1508, 1508, 1508, 1509, 1509, 3218, 3218, 3218, 3218, 3218, 3218, 3218, 3218, 3234, 3234, 3235, 3235, 3235, 3235, 3235, 3235, 3261, 3261, 3261, 3261, 3262, 3262, 3262, 3262]}, "dispersion_cm-1": {"(ζ, 0, 0)": {"ζ = 0": [0, 0, 0, 38, 38, 47, 47, 52, 57, 57, 70, 79, 89, 89, 89, 89, 95, 100, 102, 103, 103, 106, 109, 109, "…", 3235, 3235, 3261, 3261, 3261, 3261, 3261, 3262, 3262, 3262], "ζ = 1/4*": [13, 16, 27, 35, 42, 43, 50, 51, 56, 62, 72, 79, 86, 89, 94, "…", 3235, 3235, 3261, 3261, 3261, 3261, 3261, 3262, 3262, 3262], "ζ = 1/2": [25, 25, 30, 30, 41, 41, 50, 50, 62, 62, 81, 81, 89, 89, 92, 92, 101, 101, 104, 104, 106, 106, 118, 118, 129, 129, 138, 138, 146, 146, "…", 3235, 3235, 3261, 3261, 3261, 3261, 3261, 3261, 3262, 3262]}, "(ζ, ζ, 0)": {"ζ = 0": [0, 0, 0, 38, 38, 47, 47, 52, 57, 57, 70, 79, 89, 89, 89, 89, 95, 100, 102, 103, 103, 106, 109, 109, "…", 3235, 3235, 3261, 3261, 3261, 3261, 3261, 3262, 3262, 3262], "ζ = 1/4*": [21, 23, 33, 37, 43, 44, 51, 52, 59, 68, 70, 78, 86, 89, 93, "…", 3261, 3261, 3261, 3261, 3261, 3262, 3262], "ζ = 1/2": [29, 29, 36, 36, 45, 45, 54, 54, 72, 72, 80, 80, 88, 88, 90, 90, 102, 102, 109, 109, 112, 112, 119, 119, 134, 134, 135, 135, 135, 135, "…", 3235, 3235, 3235, 3235, 3261, 3261, 3261, 3261, 3261, 3261, 3262, 3262]}, "(0, 0, ζ)": {"ζ = 0": [0, 0, 0, 38, 38, 47, 47, 52, 57, 57, 70, 82, 89, 89, 89, 89, 96, 100, 102, 103, 103, 106, 109, 109, 126, "…", 3235, 3261, 3261, 3261, 3261, 3261, 3261, 3261, 3262], "ζ = 1/4*": [28, 28, 39, 39, 45, 45, 45, 55, 55, 61, 66, 86, 87, 87, 87, 90, 94, 95, 99, 100, 100, "…", 3261, 3261, 3261, 3261, 3261, 3262, 3262, 3262], "ζ = 1/2": [40, 40, 42, 42, 50, 50, 51, 51, 64, 64, 80, 80, 83, 83, 83, 83, 93, 93, 96, 96, 111, 111, 121, 121, 124, 124, 137, 137, 153, 153, "…", 3235, 3235, 3261, 3261, 3261, 3261, 3262, 3262, 3262, 3262]}}, "density_of_states": {"bin_width_cm-1": 200, "percent_of_modes": [20, 11, 0, 11, 15, 11, 11, 8, 0, 0, 0, 0, 0, 0, 0, 0, 11]}, "mean_frequency_cm-1": 1035, "mean_frequency_by_element_cm-1": {"Ag": 117, "Co": 236, "C": 854, "N": 731, "H": 1638}, "debye_temperature_of_the_mean_frequency_K": 1985, "widest_gap_cm-1": 1708, "branch_groups": [{"branches": 52, "range_cm-1": [0, 232], "kinetic_energy_percent": {"C": 38, "N": 29, "Ag": 20}}, {"branches": 14, "range_cm-1": [241, 364], "kinetic_energy_percent": {"C": 34, "Co": 25, "N": 24, "Ag": 11}}, {"branches": 8, "range_cm-1": [656, 662], "kinetic_energy_percent": {"C": 50, "N": 32, "H": 18}}, {"branches": 8, "range_cm-1": [676, 684], "kinetic_energy_percent": {"N": 48, "C": 31, "H": 21}}, {"branches": 8, "range_cm-1": [772, 791], "kinetic_energy_percent": {"H": 78, "C": 21}}, {"branches": 8, "range_cm-1": [812, 826], "kinetic_energy_percent": {"H": 74, "C": 23}}, {"branches": 8, "range_cm-1": [856, 867], "kinetic_energy_percent": {"H": 75, "C": 25}}, {"branches": 8, "range_cm-1": [965, 970], "kinetic_energy_percent": {"C": 58, "N": 36}}, {"branches": 8, "range_cm-1": [985, 991], "kinetic_energy_percent": {"N": 41, "C": 41, "H": 18}}, {"branches": 16, "range_cm-1": [1097, 1129], "kinetic_energy_percent": {"H": 65, "C": 25, "N": 10}}, {"branches": 8, "range_cm-1": [1195, 1200], "kinetic_energy_percent": {"N": 59, "C": 38}}, {"branches": 8, "range_cm-1": [1250, 1258], "kinetic_energy_percent": {"H": 68, "N": 30}}, {"branches": 8, "range_cm-1": [1298, 1302], "kinetic_energy_percent": {"N": 50, "C": 45}}, {"branches": 8, "range_cm-1": [1331, 1336], "kinetic_energy_percent": {"C": 54, "H": 26, "N": 20}}, {"branches": 8, "range_cm-1": [1489, 1498], "kinetic_energy_percent": {"C": 54, "H": 27, "N": 19}}, {"branches": 8, "range_cm-1": [1505, 1510], "kinetic_energy_percent": {"C": 70, "H": 20}}, {"branches": 8, "range_cm-1": [3218, 3219], "kinetic_energy_percent": {"H": 91}}, {"branches": 8, "range_cm-1": [3234, 3235], "kinetic_energy_percent": {"H": 92}}, {"branches": 8, "range_cm-1": [3261, 3262], "kinetic_energy_percent": {"H": 91}}], "zero_point_energy_meV_per_atom": 192.5, "vibrational_free_energy_meV_per_atom": {"50 K": 192, "100 K": 191, "200 K": 184, "298 K": 174, "600 K": 122, "1000 K": 14}, "vibrational_entropy_J_per_K_mol_atoms": {"50 K": 1.5, "100 K": 4.1, "200 K": 8.4, "298 K": 11.9, "600 K": 21.1, "1000 K": 30.4}, "isochoric_heat_capacity_J_per_K_mol_atoms": {"50 K": 2.5, "100 K": 5.0, "200 K": 7.6, "298 K": 10.1, "600 K": 16.3, "1000 K": 20.1}, "isochoric_specific_heat_at_298_K_J_per_g_K": 0.651, "mean_on_site_force_constant_N_per_m": {"Ag": 154, "Co": 253, "C": 818, "N": 636, "H": 230}, "rms_displacement_along_one_axis_at_298_K_Å": {"Ag": 0.143, "Co": 0.118, "C": 0.146, "N": 0.14, "H": 0.215}, "rms_displacement_along_one_axis_at_0_K_Å": {"Ag": 0.048, "Co": 0.045, "C": 0.068, "N": 0.065, "H": 0.142}, "rms_displacement_by_axis_at_298_K_Å": {"Ag": {"c": 0.134, "perpendicular to c": 0.146}, "Co": {"c": 0.13, "perpendicular to c": 0.111}, "C": {"c": 0.148, "perpendicular to c": 0.145}, "N": {"c": 0.145, "perpendicular to c": 0.138}, "H": {"c": 0.223, "perpendicular to c": 0.211}}}, "ground_state": {"method": "r²SCAN+rVV10", "program": "dft", "energy_above_hull_meV_per_atom": 195, "magnetic_order": "ferromagnetic", "kind_of_order_is_decided_in_this_method": false}, "notes_on_the_results": {"notes": ["The optical frequencies at Γ are without the shift of the longitudinal modes, which takes none above the highest.", "The zone's boundary is listed only where a wave doubles the cell. The softest mode there has 41% of its kinetic energy on Ag, 26% on C, 20% on N and 12% on Co, and moves the atoms mostly perpendicular to c. H moves furthest.", "The forces are those of its calculated ferromagnetic order at 0 K.", "The remaining notes are on the crystal's structure and ground state.", "The crystal's relaxation moved far from the starting structure.", "The magnetic order is undecided, since the lowest states are too close to rank with confidence."]}, "run_times": {"this_property": ["r²SCAN+rVV10 single point, 242 runs (spin-polarised): from 66 s (70 atoms, 32 k-points) to 5.5 min (140 atoms, 16 k-points) on 16 vCPUs (Intel Xeon), summing to 11 h.", "PBEsol+U single point, 2 runs (70 atoms, 12 k-points, spin-polarised): 50 to 56 s each on 4 vCPUs (Intel Xeon).", "PBEsol+U single point (70 atoms, 54 k-points, spin-polarised): 49 s on 16 vCPUs (Intel Xeon).", "PBEsol+U search for the lowest filling of the orbitals (70 atoms, 4 k-points, spin-polarised, light settings): 2.5 min on 4 vCPUs (Intel Xeon).", "PBEsol+U relaxation (70 atoms, 12 k-points, spin-polarised, 8 steps): 56 s on 16 vCPUs (Intel Xeon).", "PBEsol+U single point with band energies, 2 runs (70 atoms, 54 k-points, spin-polarised): 78 s (bands at 22 k-points) and 2.2 min (bands at 33 k-points) on 16 vCPUs (Intel Xeon).", "PBEsol+U DFPT permittivity and Born charges with their ground state (70 atoms, 24 k-points, further k-points of its own for the field's response, spin-polarised): 2.8 min on 16 vCPUs (Intel Xeon).", "phonopy, phonon spectrum and thermal properties from given force constants (70 atoms): 27 s on 4 vCPUs (Intel Xeon).", "phonopy, phonon density of states from given force constants (70 atoms): 4 s on 4 vCPUs (Intel Xeon).", "phonopy, phonon dispersion from given force constants (70 atoms): 5 s on 4 vCPUs (Intel Xeon).", "Together these used 178 vCPU-hours."]}}